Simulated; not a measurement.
{"formula": "Zn2CoTeO6", "space_group": "C2/c", "property": "refractive index and optical absorption", "method": {"name": "r²SCAN+U by independent particles, moved to HSE06's gap, without excitons, local fields, phonons or spin–orbit coupling", "program": "dft", "known_error": "We have no test on magnets, and in our tests on 54 other crystals with direct gaps over 1.2 eV, it missed the refractive index measured below the gap by 3% on average."}, "notes": ["In a magnet one shift for all transitions is crude, and those within an ion's own shell, which colour many such crystals, are missing. If p, d or f levels of Te form a band edge, spin–orbit coupling mixes them, which can brighten a weak or forbidden transition, though not one that parity forbids, and can shrink the spread between polarisations.", "The onsets share the error of HSE06's gap. In our tests on 44 magnetic insulators of 3d metals, HSE06 missed the measured gap, mostly an edge of absorption, by 0.7 eV on average, and was usually too wide.", "The remaining notes are on the crystal's structure and ground state.", "In our tests on oxides, the gap in r²SCAN with a U missed measured ones by 0.5 eV on average, and was about as often too wide as too narrow.", "r²SCAN+U can choose the wrong magnetic order, or give one to a crystal that really has none."], "caution": "The crystal's structure or ground state is in some doubt; see the notes after the results.", "structure": {"cell": {"a": 9.621, "b": 9.029, "c": 5.34, "beta": 97.7}, "sites": [["Zn", "8f", 0.1852, 0.0965, 0.301], ["Co", "4e", 0, 0.413, 0.25], ["Te", "4e", 0, 0.7626, 0.25], ["O", "8f", 0.1041, 0.251, 0.0804], ["O", "8f", 0.1093, 0.4014, 0.6266], ["O", "8f", 0.1265, 0.0939, 0.6408]], "relaxed_in": "r²SCAN+U (U = 2.3 eV on Co)", "starting_structure": "a calculated one from the Alexandria database"}, "values": {"refractive_index_at_long_wavelengths": 1.96, "electronic_permittivity": 3.85, "refractive_index_at_589_nm": 2.02, "refractive_index_at_589_nm_by_polarisation": {"perpendicular to the bc plane": 1.98, "along b": 2.03, "along c": 2.04}, "birefringence_at_long_wavelengths": 0.06, "birefringence_at_589_nm": 0.062, "abbe_number": null, "onset_of_direct_absorption_at_1_per_μm_eV": 3.37, "onset_above_band_gap_eV": 1.06, "onset_of_direct_absorption_at_10_per_μm_eV": 4.14, "direct_absorption_at_589_nm_per_μm": 0, "efficiency_of_an_ideal_solar_cell_0.5_μm_thick_by_direct_absorption_percent": 3.3}, "ground_state": {"method": "r²SCAN+U", "program": "dft", "energy_above_hull_meV_per_atom": 0, "magnetic_order": "antiferromagnetic", "kind_of_order_is_decided_in_this_method": false}, "notes_on_the_results": {"notes": ["Every transition is moved up by 0.79 eV, which makes the least direct gap 2.31 eV, as in HSE06. That is also its band gap.", "The transition across r²SCAN+U's least direct gap is forbidden or nearly so: its Kane energy 2|p|²/m is under 0.01 eV. The first transition at that point whose mean Kane energy is 1 eV or more lies 1.07 eV higher.", "Direct absorption that is under 1 per μm, but can still matter in a thick piece, begins at the least direct gap of 2.31 eV.", "Some polarisation reaches 1 per μm at 3.19 eV, and at 3.38 eV all of them do, a spread of 0.19 eV. The first polarisation lies along b and the last along c, 90° apart.", "Up to 9 eV, the mean ε₂, smoothed, has a peak of 3.0 at 8.0 eV.", "The mean index rises by 0.0485 from 656 to 486 nm, for an Abbe number of 21.0, which doesn't count, since the crystal absorbs at or near those wavelengths.", "Sunlight (AM1.5G) offers 8.9 mA/cm² above the band gap of 2.31 eV, of which a film 500 nm thick on a mirror, with no reflection at its front, absorbs 1.8. With only the radiative loss of a perfect absorber with that gap, a film's efficiency would be 3.3%.", "The remaining notes are on the crystal's structure and ground state.", "The magnetic order is undecided, since the lowest states are too close to rank with confidence."]}, "run_times": {"this_property": ["HSE06 single point with band energies (40 atoms, 16 k-points, bands at 5 k-points, spin-polarised): 1.9 min on 32 vCPUs (Intel Xeon).", "r²SCAN+U single point with independent-particle optics, 2 runs (40 atoms, 90 k-points, spin-polarised): 93 s (1 k-point for the optics, 74 empty bands) and 53 min (126 empty bands) on 16 vCPUs (AMD EPYC).", "Together these used 15 vCPU-hours."]}}